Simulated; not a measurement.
{"formula": "La3Co2Cu", "space_group": "P2_1/c", "property": "Bader charges", "method": {"name": "r²SCAN, with Bader's analysis of the density", "program": "our DFT code", "known_error": "In our tests on over 100 crystals, our DFT code's and VASP's mean charges of an element differed by 0.01 e in the median, and by about 0.3 e at most, in perchlorates, where our DFT code's match a calculation with all the electrons."}, "notes": ["Sites are numbered by element in the order of the structure's list, and are given only where an element's atoms differ by 0.05 e or more.", "A Bader charge is not an oxidation state: in a salt it's usually smaller, and in an alloy it also counts how the atoms share the space.", "Our own script averages the atoms' charges, and gives any maximum of the density on a bond between two like atoms of a non-metal or metalloid to those atoms.", "Electrons between the atoms, as in an electride, count as an atom's unless the density has a maximum there.", "The remaining notes are on the crystal's structure and ground state.", "r²SCAN puts the magnetic metals Cr, Fe and Co too low in energy beside many of their compounds, so one that has been made can seem unstable, most of all where that element is among its competing phases."], "values": {"mean_charges_e": {"La": 1.02, "Co": -1.09, "Cu": -0.86}, "charges_of_unlike_sites_e": {"La1": 1.08, "La2": 1.04, "La3": 0.94, "Co1": -1.15, "Co2": -1.04}, "mean_basin_volumes_Å3": {"La": 25.1, "Co": 20.2, "Cu": 22.6}}, "structure": {"cell": {"a": 5.995, "b": 11.646, "c": 8.394, "beta": 109.31}, "sites": [["La", "4e", 0.2056, 0.2323, 0.3452], ["La", "4e", 0.2082, 0.5852, 0.9765], ["La", "4e", 0.2899, 0.5436, 0.5838], ["Co", "4e", 0.1598, 0.5076, 0.2907], ["Co", "4e", 0.3685, 0.1396, 0.6579], ["Cu", "4e", 0.3656, 0.7005, 0.3107]], "relaxed_in": "r²SCAN", "starting_structure": "a calculated one from the Alexandria database"}, "ground_state": {"method": "r²SCAN", "program": "our DFT code", "energy_above_hull_meV_per_atom": 95, "magnetic_order": "none"}, "run_times": {"this_property": ["Our DFT code, r²SCAN single point with Bader charges (24 atoms, 180 k-points): 2.1 min on 16 vCPUs (Intel Xeon)."]}}